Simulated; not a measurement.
{"formula": "AgPd4Se8", "space_group": "F-43m", "property": "plasma frequency and Fermi velocity", "method": {"name": "r²SCAN", "program": "The DFT code and BoltzTraP2 26.3.1", "known_error": "In our tests on 28 metals, its plasma frequencies missed the measured ones by 13% in the median and were mostly too high, most of all in the magnets Fe and FeSn, at 1.7 and 2.6 times the measured."}, "notes": ["BoltzTraP2 interpolated the bands from 35 irreducible k-points. The sums over the Fermi surface are at 300 K, without spin–orbit coupling. The plasma frequency is Drude's, unscreened. All electrons are taken to have one mean free path λ, which isn't calculated. Correlations that make electrons heavier are left out."], "structure": {"cell": {"a": 10.616}, "sites": [["Ag", "4a", 0, 0, 0], ["Pd", "16e", 0.3776, 0.3776, 0.3776], ["Se", "16e", 0.1394, 0.1394, 0.1394], ["Se", "16e", 0.6139, 0.6139, 0.6139]], "relaxed_in": "r²SCAN", "starting_structure": "a calculated one from the Alexandria database"}, "values": {"plasma_frequency_eV": 2.42, "rms_fermi_velocity_1e5_m_per_s": 3.34, "resistivity_times_mean_free_path_1e-16_ohm_m2": 29.6}, "ground_state": {"method": "r²SCAN", "program": "dft", "energy_above_hull_meV_per_atom": 36, "magnetic_order": "none"}, "notes_on_the_results": {"notes": ["On their own k-mesh, these sums have 0.46 states per eV and atom at the Fermi level."]}, "run_times": {"this_property": ["r²SCAN single point with band energies, 2 runs (13 atoms, 6×6×6 k-mesh): 22 s (bands at 16 k-points) and 31 s (bands at 35 k-points) on 4 vCPUs (AMD EPYC).", "r²SCAN single point with band energies (13 atoms, 6×6×6 k-mesh, bands at 320 k-points): 82 s on 16 vCPUs (AMD EPYC).", "BoltzTraP2, band interpolation and Boltzmann transport, 2 runs (13 atoms, 7 bands): 4 s (16 irreducible k-points) and 4 s (35 irreducible k-points) on 4 vCPUs (AMD EPYC).", "Together these used 26 vCPU-minutes."]}}